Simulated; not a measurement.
{"formula": "Sr2NF", "space_group": "Fd-3m", "property": "vacancy", "of": {"defect": "N vacancy", "charge": 0}, "method": {"name": "r²SCAN supercell, relaxed in a fixed cell", "program": "dft", "known_error": "In 25 pure metals the vacancy's energy was 0.3 eV from the measured one on average and up to 1.1 eV off, and five vacancies other than O's in compounds with a gap were 0.2 to 1.1 eV too low; no alloy or metallic compound was checked, and of magnetic compounds only two oxides, whose O vacancies were 0.3 and 0.9 eV too high."}, "notes": ["It is in a supercell of 64 atoms that repeats every 10.6 Å.", "In the compound the chemical potential of N is at most its element's, and wherever it is lower, the vacancy costs less by as much.", "This functional tends to spread electrons that may really be localised, with a distortion and a deep level, and no starting structure was made to localise a single one.", "Only the neutral defect was calculated, though in a crystal with a gap a charged one may cost less.", "The remaining notes are on the crystal's structure and ground state.", "The gap in r²SCAN is typically 20 to 30% too narrow, by our tests."], "caution": "Some of these results are doubtful; see the notes after them.", "structure": {"origin_choice": 2, "cell": {"a": 10.644}, "sites": [["Sr", "32e", 0.2411, 0.2411, 0.2411], ["N", "16c", 0, 0, 0], ["F", "16d", 0.5, 0.5, 0.5]], "relaxed_in": "r²SCAN", "starting_structure": "a calculated one from the Open Quantum Materials Database"}, "values": {"formation_energy_with_its_atom_put_in_its_element_eV": 2.92, "the_same_with_no_atom_moved_eV": 3.57, "element_as": "N₂ molecules", "change_of_net_moment_muB": null}, "ground_state": {"method": "r²SCAN", "program": "dft", "energy_above_hull_meV_per_atom": 0, "magnetic_order": "none"}, "notes_on_the_results": {"notes": ["Relaxing moves the nearest atoms: 6 Sr by 0.14 Å outwards.", "It has no moment in this cell, where both spins share an odd number of electrons equally, though a lone vacancy would have at least one unpaired. The crystal's gap in r²SCAN is 1.75 eV, and the vacancy leaves 2.0 electrons in it, about 0.9 eV above the valence band, and 1.0 electrons in the conduction band or near it. Electrons or holes crowd the band of so small a cell, and an estimate of that, 0.42 eV, has been taken off the energy. Even so, the vacancy's energy can lie 0.5 eV from a lone one's.", "A learned potential (PET-OMat) gave DFT its first guess, and found no other low minimum by pushing the atoms around this vacancy."]}, "run_times": {"this_property": ["The learned potential PET-OMat, relaxations of a supercell with a vacancy (63 atoms, 1 defect position): 24 s on 16 vCPUs (Intel Xeon).", "r²SCAN relaxation in a fixed cell, 2 runs (4 k-points, 4 steps): 11 s (63 atoms) and 11 s (64 atoms) on 16 vCPUs (AMD EPYC).", "r²SCAN single point, 5 runs: from 6 s (16 atoms, 16 k-points) to 33 s (63 atoms, 4 k-points, spin-polarised) on 4 vCPUs (AMD EPYC), summing to 98 s.", "r²SCAN single point (63 atoms, 3×3×3 k-mesh): 14 s on 16 vCPUs (AMD EPYC).", "Together these used 23 vCPU-minutes.", "Its runs, timed or not, include those on the perfect crystal, but not any shared ones behind its element's energy."]}}